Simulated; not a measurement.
{"film": "amorphous In–Ga–Zn oxide (In:Ga:Zn = 1:4:1)", "defect": "one added H", "method": "Plane-wave PAW DFT in VASP 6.6.1, with the potentials In_d, Ga_d_GW, Zn, O and H, at 450 eV, in a periodic amorphous cell of about 72 metal atoms, made self-consistent at the one k-point (¼, ¼, ¼). Each run begins with a rough one in PBEsol, which in a charged cell gives a BRMIX warning, as it starts from neutral atoms. Every run is a single point at a structure that r²SCAN relaxed in our DFT code, in a cell that a learned potential had quenched. A defect's structure is a minimum from a search about one site. It needn't be the lowest there, nor its charge the stable one. The cell has one defect for about 100 O, and a uniform background cancels any charge. Its O are matched to the perfect film's by the least movement, which also names any vacant site, and a distance from the defect is from the nearest of that site and its H. r²SCAN and LAK are meta-GGAs, and HSE06 is a screened hybrid. A quadrupole coupling, as NMR sees it, is C_Q = eQV_zz/h, where V_zz is the largest principal value in size of the electric field gradient at the nucleus, with the atoms at rest and no spin. η is that tensor's asymmetry, from 0 to 1, and near 1 the sign of C_Q means little. Q is 2.85783 for ²H, −25.58 for ¹⁷O, 772 for ¹¹⁵In, 107 for ⁷¹Ga and 122 for ⁶⁷Zn, in mb (Pyykkö, Mol. Phys. 116, 1328, 2018), the last good to 8%. The cores are frozen, so their polarisation is left out. The atoms described are any H, any hydroxyl's O, the nearest metal to any H on metal and, where electrons are trapped, the nearby metal or pair of metals whose spheres gain most s electrons in r²SCAN. Beside an H, those must also match the metals that hold the electrons in our DFT code. If that leaves no O or no metal, the most changed one is added, which is that within 4 Å whose 1s level the defect moves most, up or down. In, Ga and Zn count as bonded to O within 2.65, 2.35 and 2.5 Å, and to H within 2.45, 2.2 and 2.25, and H to O within 1.3.", "film's_making": "The film is modelled by 8 cubic, periodic and stoichiometric cells of 174 atoms, with no surface and no hydrogen of their own. A learned potential cooled each from a melt, at 10 K/ps from 1,900 to 700 K, at no pressure. r²SCAN relaxed the cells to zero pressure, though a cube keeps a shear stress of about 1 GPa, and aged them: it put a vacancy (neutral, and +2) or a proton at each O, or a hydride beside each metal atom, relaxed, undid that and relaxed again, and kept any form that was over 0.04 eV lower with no O–O or metal–metal bond. A wider search can still find lower ones. A sputtered or ALD film isn't made so, and its structure may differ.", "known_errors": "Against PySCF's r²SCAN with all electrons in 11 small molecules, the gradients at In, Ga and Zn were on average 10 to 12% too small with the usual potentials, and 2 to 4% with semicore ones, which free the next s and p shells. With either they were about 4% too small at O, and 3% too large at H. In four cells of amorphous InGaZnO₄, semicore potentials raised In's by 10%, Ga's by 9% and Zn's by 4%. No value here is corrected for that. In five defects' cells with the usual potentials, a cutoff of 600 eV or four k-points moved an element's in r²SCAN by under 1% on average. No larger cell was tried, and no second code has repeated a film.", "lab_check": "Against seven measured couplings of Zn, Ga and O in crystalline oxides and hydroxides, r²SCAN's median miss was 20%, which misses our bar of 15%, LAK's 20% and HSE06's 18%. r²SCAN's were 20 to 26% too small at three Ga, 43% at the one Zn, and up to 17% too large at three O. With semicore potentials, which we tried afterwards, its median miss was 18%. We found none at In or H, or in a film.", "series": "Quadrupole couplings: added H atoms in amorphous In–Ga–Zn oxide (In:Ga:Zn = 1:4:1)", "cell": {"name": "cell 3, site 134", "atoms_with_no_defect": "In12 Ga48 Zn12 O102", "side_Å": 12.95, "film's_density_g/cm³": 5.53}, "charge": "+1", "hydrogen_is": "a hydroxyl", "atoms_within_4_Å_of_the_defect_or_described_below,_by_their_numbers_in_this_cell,_xyz_in_Å": "H 174: 0.00 0.00 0.00; O 134: 0.19 0.83 0.45; O 77: -0.23 -0.64 -2.13; Ga 22: 1.33 1.74 -0.94; Ga 27: -1.17 -1.87 -0.90; O 96: -2.29 -0.36 -0.68; Zn 64: -1.60 1.46 1.12; O 102: -0.98 -2.30 0.93; Ga 51: -1.60 0.73 -2.15; O 147: 2.84 0.75 -0.02; O 167: -0.19 2.11 -2.04; O 123: 0.57 -2.82 -1.03; Zn 63: -0.86 -1.33 2.62; In 3: 2.46 -0.40 1.93; O 76: -1.10 0.57 3.18; O 159: 1.06 -1.59 3.10; Ga 25: 0.23 1.87 3.16; Zn 67: 2.59 -2.49 -0.80; O 142: 1.97 1.50 2.76; O 132: -0.60 3.08 1.99; O 104: -2.65 2.25 -1.34; O 150: -3.42 1.09 1.34; O 73: 1.88 3.41 -0.29; O 162: 2.61 1.67 -2.39; Ga 31: 0.57 -1.06 -3.74", "nuclei": [{"nucleus": "²H of atom 174", "is": "a hydroxyl's H", "neighbours_(and_how_many_O_each_metal_has)": "nearest O at 0.966 and 2.23 Å; its O has Zn at 2.01 Å (4 O), Ga at 2.01 Å (5 O)", "C_Q_MHz": {"r²SCAN": 0.304, "LAK": 0.305, "HSE06": 0.306}, "η": {"r²SCAN": 0.04, "LAK": 0.04, "HSE06": 0.04}}, {"nucleus": "¹⁷O of atom 134", "is": "a hydroxyl's O", "neighbours_(and_how_many_O_each_metal_has)": "Zn at 2.01 Å (4 O), Ga at 2.01 Å (5 O); H at 0.966 Å", "from_the_defect_Å": 0.97, "in_the_perfect_film": "Ga at 1.91 Å (5 O), Zn at 1.92 Å (4 O), In at 2.44 Å (6 O)", "moved_from_there_Å": 0.31, "in_the_perfect_film_in_r²SCAN": {"C_Q_MHz": 5.16, "η": 0.25}, "C_Q_MHz": {"r²SCAN": -6.07, "LAK": -6.37, "HSE06": -6.08}, "η": {"r²SCAN": 0.83, "LAK": 0.74, "HSE06": 0.85}}, {"nucleus": "⁷¹Ga of atom 25", "is": "the most changed metal within 4 Å", "neighbours": "O at 1.82, 1.83, 1.85 and 1.88 Å; nearest metal Zn at 2.76 Å", "from_the_defect_Å": 3.68, "in_the_perfect_film": "O at 1.82, 1.84, 1.87 and 1.87 Å; nearest metal Zn at 2.87 Å", "moved_from_there_Å": 0.09, "in_the_perfect_film_in_r²SCAN": {"C_Q_MHz": 15.9, "η": 0.75}, "C_Q_MHz": {"r²SCAN": 13.4, "LAK": 13.2, "HSE06": 13.7}, "η": {"r²SCAN": 0.81, "LAK": 0.81, "HSE06": 0.82}}], "other_atoms_within_4_Å": {"columns": "the atom (and its neighbours), its distance from the defect in Å, C_Q in MHz in the perfect film in r²SCAN, the same here in r²SCAN, LAK and HSE06, and η here in r²SCAN", "rows": ["O 77 (Ga3) 2.23 4.50 -3.81 -3.65 -3.93 0.98", "Ga 22 (5 O) 2.38 15.3 -8.5 -8.6 -8.8 0.86", "Ga 27 (5 O) 2.38 24.4 16.2 16.3 16.6 0.59", "O 96 (Ga3, was Ga3Zn) 2.41 2.64 4.02 3.81 4.17 0.59", "Zn 64 (4 O) 2.44 -42.2 -34.6 -35.1 -36.1 0.66", "O 102 (InGaZn) 2.67 4.93 5.08 4.72 5.27 0.17", "Ga 51 (5 O) 2.78 -8.9 -10.4 -10.6 -11.1 0.92", "O 147 (InGa2Zn) 2.94 1.74 -1.27 1.21 -1.40 0.96", "O 167 (Ga3) 2.94 4.50 4.62 4.41 4.75 0.77", "O 123 (InGa2Zn) 3.06 2.52 2.54 2.47 2.54 0.78", "Zn 63 (4 O) 3.06 18.7 18.2 18.4 18.3 0.62", "In 3 (5 O, was 6 O) 3.15 158 205 202 217 0.58", "O 76 (Ga2Zn2) 3.41 4.77 4.19 3.98 4.33 0.06", "O 159 (InGaZn) 3.64 5.06 5.46 5.13 5.66 0.90", "Zn 67 (4 O) 3.68 29.9 28.3 28.9 28.6 0.48", "O 142 (InGa2) 3.71 5.45 5.71 5.31 5.94 0.22", "O 132 (GaZn3, was GaZn2) 3.71 3.36 -2.28 -2.18 -2.39 0.18", "O 104 (Ga3) 3.73 3.69 3.25 3.09 3.37 0.91", "O 150 (GaZn2) 3.83 3.68 3.32 3.16 3.37 0.97", "O 73 (InGaZn2) 3.90 1.96 1.96 1.79 2.10 0.65", "O 162 (Ga3) 3.91 4.34 4.43 4.21 4.60 0.63", "Ga 31 (4 O) 3.93 16.2 15.8 15.9 16.3 0.75"]}, "run_times": ["r²SCAN ground state, with core levels and field gradients, in VASP, 2 runs (174 to 175 atoms): 738 to 761 s each on 16 vCPUs (AMD EPYC, Intel Xeon).", "LAK ground state, with core levels and field gradients, in VASP (175 atoms): 604 s on 16 vCPUs (Intel Xeon).", "HSE06 ground state, with core levels and field gradients, in VASP (175 atoms): 3,309 s on 16 vCPUs (AMD EPYC)."]}